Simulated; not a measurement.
{"formula": "C13H9BrF3N", "space_group": "P2_1/m", "property": "spin–orbit splittings at the band edges", "method": {"name": "r²SCAN with spin–orbit coupling", "program": "dft", "known_error": "In our tests on 11 semiconductors with no atom heavier than tellurium, r²SCAN's split-off energies were typically 5% under the measured ones (in Carrier and Wei, arXiv:cond-mat/0403409), while its gaps are usually too narrow, and its spin splittings have had only one test against measurement (Sakano et al., arXiv:1205.3005)."}, "notes": ["The bands, and so the gap, were made self-consistent with spin–orbit coupling, with no atom moved.", "The crystal has an inversion, which with time reversal keeps every level twofold, so no band's spins are split.", "Coordinates of k are in the reciprocal axes of the conventional cell.", "The remaining notes are on the crystal's structure and ground state.", "In a crystal of molecules, the gap in r²SCAN+rVV10 was typically 35 to 45% narrower than by G₀W₀ in our tests."], "structure": {"cell": {"a": 7.651, "b": 6.857, "c": 10.684, "beta": 104.66}, "sites": [["C", "2e", 0.018, 0.25, 0.305], ["C", "2e", 0.0709, 0.25, 0.1873], ["C", "2e", 0.0962, 0.25, 0.5256], ["C", "2e", 0.0975, 0.25, 0.7522], ["C", "2e", 0.2219, 0.25, 0.6584], ["C", "2e", 0.6243, 0.25, 0.9386], ["C", "2e", 0.7025, 0.25, 0.179], ["C", "2e", 0.7593, 0.25, 0.067], ["C", "2e", 0.7808, 0.25, 0.4199], ["C", "2e", 0.8294, 0.25, 0.3001], ["C", "2e", 0.8992, 0.25, 0.6692], ["C", "2e", 0.9136, 0.25, 0.5327], ["C", "2e", 0.9448, 0.25, 0.0704], ["H", "2e", 0.2141, 0.25, 0.1928], ["H", "2e", 0.56, 0.25, 0.1753], ["H", "2e", 0.9868, 0.25, -0.0192], ["H", "4f", 0.1238, 0.1223, 0.8149], ["H", "4f", 0.1769, 0.6227, 0.3125], ["H", "4f", 0.3111, 0.123, 0.6706], ["N", "2e", 0.1492, 0.25, 0.418], ["Br", "2e", 0.5353, 0.25, 0.4242], ["F", "2e", 0.4529, 0.25, 0.9488], ["F", "4f", 0.357, 0.5922, 0.1332]], "relaxed_in": "r²SCAN+rVV10", "starting_structure": "a measured one from the Crystallography Open Database"}, "values": {"r²SCAN_gap_without_the_coupling_eV": 2.99, "r²SCAN_gap_with_the_coupling_eV": 2.98, "valence_top_at": "near k = (0.35, 0, 0.29)", "conduction_bottom_at": "Γ", "valence_spin_splitting_meV": 0, "valence_spin_splitting_coefficient_α_eV_Å": 0, "conduction_spin_splitting_meV": 0, "conduction_spin_splitting_coefficient_α_eV_Å": 0}, "ground_state": {"method": "r²SCAN+rVV10", "program": "dft", "energy_above_hull_meV_per_atom": 244, "magnetic_order": "none"}, "notes_on_the_results": {"notes": ["Without the coupling, neither edge is a threefold level that lies clear of the other bands, so no split-off energy is given.", "The remaining notes are on the crystal's structure and ground state.", "Its volume ends 7% smaller than in the measured structure from which it began. The calculation leaves out thermal and zero-point expansion."]}, "run_times": {"this_property": ["r²SCAN single point, 2 runs (54 atoms): 6 s (18 k-points) and 19 s (72 k-points) on 16 vCPUs.", "r²SCAN single point with band energies, 3 runs (54 atoms, 18 k-points): from 8 s (bands at 21 k-points) to 32 s (bands at 69 k-points) on 16 vCPUs, summing to 52 s.", "r²SCAN+SOC single point with band energies (54 atoms, 18 k-points, with a search for the band edges over many further k-points): 16 s on 16 vCPUs (AMD EPYC).", "Together these used 25 vCPU-minutes."]}}